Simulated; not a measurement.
{"formula": "Sc2ZrRh3Si3", "space_group": "Amm2", "property": "electric field gradients and quadrupole couplings", "method": {"name": "r²SCAN", "program": "dft", "known_error": "In our tests on 74 crystals, 83 quadrupole couplings of various elements lay typically 10% from the measured ones, and within 25% four times in five, though small ones can be far off."}, "notes": ["The gradients are for atoms at rest. Vzz is the tensor's principal value of largest size. A coupling is the size of eQVzz/h, for the isotope's tabulated quadrupole moment Q (Stone, IAEA, INDC(NDS)-0833, 2021). A site's number counts its element's sites in the structure's order."], "values": {"sites": {"Sc": {"Vzz_1e21_V_per_m2": -0.56, "asymmetry": 0.09, "Vzz_axis": "along b", "isotope": "45Sc", "quadrupole_coupling_size_MHz": 2.96, "highest_NQR_line_MHz": 0.633}, "Zr": {"Vzz_1e21_V_per_m2": 0.95, "asymmetry": 0.28, "isotope": "91Zr", "quadrupole_coupling_size_MHz": 4.03, "highest_NQR_line_MHz": 1.19}, "Rh1": {"Vzz_1e21_V_per_m2": 0.32, "asymmetry": 0.01}, "Rh2": {"Vzz_1e21_V_per_m2": 0.83, "asymmetry": 0.48}, "Si1": {"Vzz_1e21_V_per_m2": -1.91, "asymmetry": 0.28}, "Si2": {"Vzz_1e21_V_per_m2": -1.71, "asymmetry": 0.63}}}, "structure": {"cell": {"a": 3.841, "b": 11.31, "c": 6.54}, "sites": [["Sc", "4d", 0, 0.2118, 0], ["Zr", "2a", 0, 0, 0.3646], ["Rh", "2b", 0.5, 0, 0.0338], ["Rh", "4e", 0.5, 0.1217, 0.6654], ["Si", "2a", 0, 0, 0.7906], ["Si", "4e", 0.5, 0.1681, 0.2883]], "relaxed_in": "r²SCAN", "starting_structure": "a calculated one from the Open Quantum Materials Database"}, "ground_state": {"method": "r²SCAN", "program": "dft", "energy_above_hull_meV_per_atom": 34, "magnetic_order": "none"}, "notes_on_the_results": {"notes": ["Among the atoms of Sc, Vzz lies along 2 different directions.", "At Zr, Rh1, Rh2, Si1 and Si2, a coarser mesh of k-points may change the gradient by up to a quarter, or by 0.04 × 10²¹ V/m² where it is small."]}, "run_times": {"this_property": ["r²SCAN single point with electric field gradients, 2 runs (9 atoms): 19 s (1,296 k-points) and 34 s (2,816 k-points) on 16 vCPUs (AMD EPYC)."]}}